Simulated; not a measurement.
{"conductor": "Mo (bcc)", "boundary": "Σ19 (116)[1-10] symmetric tilt boundary", "disorientation_deg": 26.5, "guest": "Zn", "series": ["The resistance that guests add to the Σ19 (116)[1-10] symmetric tilt boundary of Mo (bcc)", "The resistance that Zn adds to conductors' grain boundaries"], "method": "Landauer transmission at zero bias between two semi-infinite perfect crystals, from plane-wave PAW DFT in our DFT code, in r²SCAN, PBEsol and LAK (the meta-GGA of Lebeda, Aschebrock and Kümmel), all on one structure. The junction's potential comes from a slab of 97 atoms, with about 15 Å or more of each crystal, k-points that span 38 Å or more, a Gaussian smearing of 0.1 eV and no search for lower electronic states. Each crystal's potential comes from a bulk run of its own. The plane waves fade out smoothly around 450 eV in r²SCAN, 300 eV in PBEsol and 570 eV in LAK. The conductance per area, G, is averaged over the electrons' energies at 300 K, with the atoms at rest, and is summed over 933 inequivalent k-points in r²SCAN, which the program refined. With G₁ and G₂ the perfect crystals' ballistic conductances, the specific resistance is 1/G − (1/G₁ + 1/G₂)/2, a formula that takes the arriving electrons' directions to be randomised. 1 fΩ m² is 10⁻¹⁵ Ω m². Those sizes and methods are of the cell with 3.27 guests per nm². The clean boundary has the same cutoffs, in its own repeat.", "structure_found_by": "The clean boundary is flat, ordered and at 0 K. 2,052 trials on interatomic potentials, ranked by the learned potential PET-MAD, proposed its forms. r²SCAN relaxed the best in a periodic bicrystal, whose boundaries are about 14 Å apart, and this is the lowest that ended soundly, or the simplest that ties with it. It was then set between two perfect crystals at r²SCAN's lattice, which were held at the offset of that bicrystal's grains, and r²SCAN relaxed the 20 Å between them again, in a slab with about 7 Å or more of each. At 1.63 guests per nm², a learned potential proposed the guest's sites, r²SCAN relaxed 6 of them, and the lowest sound one was taken. Each denser cell starts from that site in a smaller repeat, with no new search, so it needn't be the lowest form at its coverage, and whether it would form wasn't calculated. Every cell was relaxed as a bicrystal with guests at one of its two boundaries, whose grains could part and slide, and then between perfect crystals as the clean one was. The guests are an ordered array, and not a random one. The dilute guest had no moment over 0.1 μB, so no cell has spin.", "tests": "On 15 ordered grain boundaries in 11 conductors, 25 Å of each crystal in the slab changed the resistance by at most 0.5%. Relaxing a region about 10 Å thicker around each of those boundaries changed its resistance by at most 2%. As a second code, SIESTA with TBtrans repeated 200 of our smaller ordered boundaries in PBEsol, on the same structures and by the same formula. Of those, 95 had a guest, and 183 were drawn at random. It gave no result on 2 more. Our DFT code's whole resistance differed from SIESTA's by a median 1.3%, and by at most 20%. In seven null tests, in which the guest was the host's own atom in a shaken supercell, the resistance came within 1.5% of the clean boundary's, and our margin for a real change is twice that. Without the refined run, what the guests add in the main method moved by a median 0.2% of the clean boundary's resistance, and by at most 3%, in 51 cells of 19 cases. A null test at copper's coherent twin was then 3.6% off, so without that run the margin is 7% at a boundary that reflects under a tenth.", "lab_check": "We found no usable measurement of what a known amount of an impurity adds to a boundary's resistance. On elemental metals' clean boundaries this method missed its lab check, as in earlier studies, since real polycrystals resisted up to several times as much.", "the_dilute_site": {"about": "In r²SCAN, PBEsol and RPBE, on r²SCAN's structures, scaled to each method's lattice, at a fixed length and at 0 K. A negative energy favours the boundary over the guest's lowest site in the bulk. In 20 tests, twice the area moved such an energy by about 0.04 eV on average (3 to 6% of the mean size), and by 0.2 eV at most. The lab check above isn't of these energies.", "sort": "in place of Mo", "distance_from_the_boundary's_plane_A": 0.52, "segregation_energy_eV": {"r²SCAN": -1.02, "PBEsol": -0.96, "RPBE": -0.84}}, "by_coverage": [{"guests_per_nm2": 1.63, "guests'_spacing_along_their_rows_and_between_those_A": [8.2, 7.5], "doubts": ["Some of these results are doubtful; see the notes after them."], "results": {"r²SCAN": {"specific_resistance_fOhm_m2": 0.867, "conductance_per_fOhm_m2": 0.5961, "perfect_crystal's_ballistic_conductance_per_fOhm_m2": 1.23, "percent_of_channels_reflected": 51.7, "program's_estimate_of_the_k_sum's_error_in_the_conductance_percent": 0.8}, "PBEsol": {"specific_resistance_fOhm_m2": 0.842, "conductance_per_fOhm_m2": 0.6141, "perfect_crystal's_ballistic_conductance_per_fOhm_m2": 1.27, "percent_of_channels_reflected": 51.7, "program's_estimate_of_the_k_sum's_error_in_the_conductance_percent": 0.8}, "LAK": {"specific_resistance_fOhm_m2": 0.898, "conductance_per_fOhm_m2": 0.5752, "perfect_crystal's_ballistic_conductance_per_fOhm_m2": 1.19, "percent_of_channels_reflected": 51.7, "program's_estimate_of_the_k_sum's_error_in_the_conductance_percent": 0.7}}, "clean_boundary's_specific_resistance_fOhm_m2": {"r²SCAN": 0.851, "PBEsol": 0.82, "LAK": 0.897}, "added_resistance_fOhm_m2": {"r²SCAN": 0.016, "PBEsol": 0.022, "LAK": 0.001}, "added_as_percent_of_the_clean": {"r²SCAN": 2, "PBEsol": 3, "LAK": 0}, "agreement": "The change is within our margin of 3% in every method.", "in_r²SCAN": {"guest's_neighbours_within_1.25_times_its_shortest_bonds_A": {"Mo": [2.58, 2.59, 2.6, 2.61, 2.61, 2.62, 2.62, 2.73, 2.74, 3.09, 3.09]}, "widening_over_the_clean_boundary_A": -0.11, "grains'_slide_from_the_start_A": 0.05, "largest_change_in_a_distance_under_3.5_A_from_the_start_A": 0.05, "guest's_Bader_charge_e": -0.46}, "notes_on_the_results": {"doubts": ["In r²SCAN and PBEsol and LAK this cell or the clean one lacks the second, refined self-consistent run, so their difference is less sure."]}}, {"guests_per_nm2": 3.27, "guests'_spacing_along_their_rows_and_between_those_A": [4.5, 6.9], "doubts": ["Some of these results are doubtful; see the notes after them."], "results": {"r²SCAN": {"specific_resistance_fOhm_m2": 0.786, "conductance_per_fOhm_m2": 0.6277, "perfect_crystal's_ballistic_conductance_per_fOhm_m2": 1.24, "percent_of_channels_reflected": 49.3, "program's_estimate_of_the_k_sum's_error_in_the_conductance_percent": 0.8}, "PBEsol": {"specific_resistance_fOhm_m2": 0.759, "conductance_per_fOhm_m2": 0.6478, "perfect_crystal's_ballistic_conductance_per_fOhm_m2": 1.27, "percent_of_channels_reflected": 49.2, "program's_estimate_of_the_k_sum's_error_in_the_conductance_percent": 0.8}, "LAK": {"specific_resistance_fOhm_m2": 0.819, "conductance_per_fOhm_m2": 0.604, "perfect_crystal's_ballistic_conductance_per_fOhm_m2": 1.2, "percent_of_channels_reflected": 49.5, "program's_estimate_of_the_k_sum's_error_in_the_conductance_percent": 0.8}}, "clean_boundary's_specific_resistance_fOhm_m2": {"r²SCAN": 0.851, "PBEsol": 0.82, "LAK": 0.897}, "added_resistance_fOhm_m2": {"r²SCAN": -0.065, "PBEsol": -0.06, "LAK": -0.078}, "added_as_percent_of_the_clean": {"r²SCAN": -8, "PBEsol": -7, "LAK": -9}, "agreement": "All 3 methods with a value have it lower the resistance, by 7% to 9%.", "in_r²SCAN": {"guest's_neighbours_within_1.25_times_its_shortest_bonds_A": {"Mo": [2.57, 2.57, 2.58, 2.59, 2.59, 2.59, 2.59, 2.7, 2.71, 3.08, 3.08]}, "widening_over_the_clean_boundary_A": -0.25, "grains'_slide_from_the_start_A": 0.12, "largest_change_in_a_distance_under_3.5_A_from_the_start_A": 0.64, "guest's_Bader_charge_e": -0.45}, "notes_on_the_results": {"doubts": ["From its start at the searched site the grains slid by 0.1 Å, and neighbours' distances changed by up to 0.6 Å. So the boundary has changed its form, and the added resistance includes that.", "In r²SCAN and PBEsol and LAK this cell or the clean one lacks the second, refined self-consistent run, so their difference is less sure.", "An atom moved by 0.3 Å in the last relaxation, so this form differs from the bicrystal's."]}}], "the_boundary": {"about": "In r²SCAN, for the clean boundary in the periodic bicrystal. A bond joins atoms within 3.8 Å. An atom is disturbed if its neighbours lie, as a root mean square, over a tenth of the shortest bond from their places in either grain.", "lattice_constants_A": [3.151, 3.151, 3.151], "energy_J_m2": 2.155, "excess_volume_A3_per_A2": 0.3, "repeat's_area_A2": 30.6, "the_boundary's_plane_is": "no mirror or glide plane", "disturbed_atoms_per_nm2": 32.7, "net_bonds_missing_per_nm2": 13.1, "shortest_distances_A": {"bicrystal": {"Mo–Mo": 2.55}, "bulk": {"Mo–Mo": 2.73}}}, "structure_at_3.27_guests_per_nm2": {"guest's_place_among_the_atoms_between_counted_from_0": 20, "repeat_in_the_plane_A": [[4.4559, 0.0, 0.0], [0.0, 6.867, 0.0]], "lower_crystal": {"fills_the_heights_below_A": 4.008, "vectors_A": [[-4.4559, 0.0, 0.0], [0.0, -6.867, 0.0], [2.2279, 2.1685, 0.5111]], "atoms_A": [["Mo", 3.341, 3.514, 6.819]]}, "atoms_between_A": [["Mo", 1.113, 6.406, 4.262], ["Mo", 3.341, 1.709, 4.773], ["Mo", 1.114, 3.877, 5.285], ["Mo", 3.342, 6.046, 5.801], ["Mo", 1.114, 1.344, 6.31], ["Mo", 3.342, 3.512, 6.822], ["Mo", 1.114, 5.683, 7.319], ["Mo", 3.342, 0.973, 7.859], ["Mo", 1.114, 3.149, 8.35], ["Mo", 3.342, 5.317, 8.863], ["Mo", 1.114, 0.617, 9.399], ["Mo", 3.342, 2.79, 9.884], ["Mo", 1.114, 4.986, 10.346], ["Mo", 3.342, 0.25, 10.963], ["Mo", 1.114, 2.4, 11.401], ["Mo", 3.342, 4.63, 11.872], ["Mo", 1.114, 6.789, 12.554], ["Mo", 3.342, 1.981, 12.932], ["Mo", 1.114, 4.302, 13.216], ["Mo", 3.342, 6.59, 14.664], ["Zn", 3.342, 4.013, 14.503], ["Mo", 1.114, 1.89, 14.51], ["Mo", 1.114, 4.288, 15.799], ["Mo", 3.342, 2.001, 16.099], ["Mo", 1.114, 6.791, 16.442], ["Mo", 3.342, 4.636, 17.138], ["Mo", 1.114, 2.406, 17.63], ["Mo", 3.342, 0.254, 18.06], ["Mo", 1.114, 4.985, 18.674], ["Mo", 3.342, 2.789, 19.147], ["Mo", 1.114, 0.616, 19.611], ["Mo", 3.342, 5.318, 20.16], ["Mo", 1.114, 3.148, 20.673], ["Mo", 3.342, 0.976, 21.167], ["Mo", 1.114, 5.682, 21.705], ["Mo", 3.342, 3.512, 22.202], ["Mo", 1.114, 1.341, 22.707], ["Mo", 3.342, 6.041, 23.226], ["Mo", 1.115, 3.868, 23.737]], "upper_crystal": {"fills_the_heights_above_A": 23.991, "vectors_A": [[4.4559, 0.0, 0.0], [0.0, 6.867, 0.0], [-2.2279, -2.1685, 0.5111]], "atoms_A": [["Mo", 1.115, 3.145, 20.669]]}}, "run_times": ["r²SCAN relaxation between two leads, in our DFT code (67 atoms): 13 s on one H200.", "r²SCAN relaxation of a bicrystal and its third vector, in our DFT code, 2 runs (108 atoms): 139 to 558 s each on 32 vCPUs (Intel Xeon).", "r²SCAN relaxation between two leads, in our DFT code, 2 runs (67 to 134 atoms): 178 to 301 s each on 32 vCPUs (AMD EPYC, Intel Xeon).", "r²SCAN transmission in our DFT code, 3 runs (97 to 194 atoms): 1,720 to 2,820 s each on 32 vCPUs (AMD EPYC, Intel Xeon).", "PBEsol transmission in our DFT code, 2 runs (97 to 194 atoms): 2,005 to 3,466 s each on 32 vCPUs (AMD EPYC, Intel Xeon).", "LAK transmission in our DFT code, 3 runs (97 to 194 atoms): 2,414 to 8,895 s each on 32 vCPUs (AMD EPYC, Intel Xeon).", "PBEsol transmission in our DFT code (97 atoms): 62 s on one H100.", "r²SCAN relaxation of a bicrystal and its third vector, in our DFT code, 2 runs (54 atoms): 66 to 175 s each on 16 vCPUs (AMD EPYC)."]}